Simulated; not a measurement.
{"material": "monolayer h-BN on Pb(111)", "family": "monolayer boron nitride on conductors", "design": {"channel": "h-BN", "contact": "Pb", "face": null}, "system": "monolayer h-BN on Pb(111)", "channel": "h-BN", "contact": "Pb", "contact_structure": "fcc", "contact_face": "(111)", "method": "One unstrained sheet on a slab of the contact, relaxed in r²SCAN+rVV10 by our DFT code, with 0.1 eV of Gaussian smearing, from a structure that the learned potential PET-MAD had chosen and relaxed. The free sheet's HSE06 band edges, with spin–orbit shifts from r²SCAN in VASP, are placed by the electrostatic potential at the sheet's innermost atoms. The values are the cells' weighted mean.", "check_against_measurements": {"summary": "Against published spectra on nine clean conductors (graphite, and faces of Cu, Ni, Pt, Ir, Rh and Ru, such as those of Fernandez et al.), the hole barriers were all too low, by 0.49 eV on average. The change from one contact to another was 0.40 eV off (root mean square), against 0.93 for predicting no change, or 0.39 against 0.52 without Ni. Rh counts at the upper of its two bands, and Ru at an upper band that was read by eye from a figure of Brugger et al. (2008). With the value that they state, the change is 1.14 eV off, against 1.44. A tenth measured contact gave no result. The other properties, the metallic compounds and the layered conductors but graphite weren't compared. These figures are from single relaxations, with no second start close to the contact.", "properties": {"hole barrier": {"bar": "missed, with an error in a change of 1.14 eV if Ru counts at its source's own value, against a bar of 0.40 and 1.44 for predicting no change, though the least resolved change rests on the 0.40 eV that its upper band gives", "least_change_taken_as_resolved": "0.4 eV"}}}, "known_limit": "A grown sheet's large moiré, with its tightly and loosely bound regions, isn't represented. Free h-BN's calculated conduction edge lies at Γ and near the vacuum level, so it is probably a diffuse state outside the sheet, which a contact would move. It was shifted rigidly all the same. The barrier to the sheet's own band at K is about 0.5 eV higher.", "limits": "This is an ideal, clean and static contact to an undoped sheet, unlike a metal that is evaporated straight onto one. The free sheet's edges are moved rigidly, which leaves out the contact's screening of the gap and the mixing of their states. Barriers read from transistors can be far lower. Only pure Fe, Co and Ni have spin, and no charge density wave is looked for, though a contact's free top layer can relax into one. The sheet can shift one thin slab's work function by up to about 0.3 eV.", "definitions": "The electron barrier is the sheet's conduction edge less the Fermi level, and the hole barrier the Fermi level less its valence edge. The spacing is between the two facing planes of atoms. The work of separation parts the two without letting either relax.", "free_sheet": {"structure": "honeycomb", "lattice_A": [2.499, 2.499], "ionisation_energy_eV": 6.576, "electron_affinity_eV": 0.955}, "values": {"electron_barrier_eV": 2.396, "hole_barrier_eV": 3.225, "work_function_of_slab_underside_eV": 3.792, "vacuum_level_change_on_adding_sheet_eV": -0.371, "rigid_work_of_separation_J_per_m2": 0.287, "spacing_between_outer_planes_A": 3.674}, "cells": [{"contact_thickness": "4 planes", "contact_strains": [-0.0105, -0.0105], "area_A2": 135.25, "weight": 0.5, "values": {"electron_barrier_eV": 2.502, "hole_barrier_eV": 3.118, "work_function_of_slab_underside_eV": 3.899, "vacuum_level_change_on_adding_sheet_eV": -0.373, "rigid_work_of_separation_J_per_m2": 0.284, "spacing_between_outer_planes_A": 3.688}, "largest_force_eV_per_A": 0.013, "structure_from_learned_potential": {"cell_A": [[12.497, 0.0, 0.0], [-6.249, 10.823, 0.0], [0.0, 0.0, 26.369]], "symbols": ["B", "N", "B", "N", "B", "N", "B", "N", "B", "N", "B", "N", "B", "N", "B", "N", "B", "N", "B", "N", "B", "N", "B", "N", "B", "N", "B", "N", "B", "N", "B", "N", "B", "N", "B", "N", "B", "N", "B", "N", "B", "N", "B", "N", "B", "N", "B", "N", "B", "N", "Pb", "Pb", "Pb", "Pb", "Pb", "Pb", "Pb", "Pb", "Pb", "Pb", "Pb", "Pb", "Pb", "Pb", "Pb", "Pb", "Pb", "Pb", "Pb", "Pb", "Pb", "Pb", "Pb", "Pb", "Pb", "Pb", "Pb", "Pb", "Pb", "Pb", "Pb", "Pb", "Pb", "Pb", "Pb", "Pb", "Pb", "Pb", "Pb", "Pb", "Pb", "Pb", "Pb", "Pb", "Pb", "Pb", "Pb", "Pb", "Pb", "Pb", "Pb", "Pb"], "positions_A": [[6.319, 10.614, 19.368], [6.32, 12.058, 19.362], [5.07, 12.779, 19.362], [5.069, 14.222, 19.358], [3.819, 14.943, 19.36], [3.819, 16.386, 19.359], [2.57, 17.108, 19.356], [2.57, 18.551, 19.354], [1.319, 19.272, 19.362], [1.32, 20.715, 19.362], [8.818, 10.612, 19.361], [8.819, 12.057, 19.357], [7.569, 12.778, 19.36], [7.568, 14.222, 19.355], [6.318, 14.944, 19.363], [6.319, 16.386, 19.365], [5.07, 17.108, 19.369], [5.07, 18.552, 19.363], [3.821, 19.273, 19.359], [3.82, 20.716, 19.354], [11.317, 10.615, 19.359], [11.317, 12.058, 19.359], [10.068, 12.779, 19.362], [10.069, 14.223, 19.359], [8.819, 14.944, 19.358], [8.819, 16.386, 19.356], [7.568, 17.107, 19.366], [7.569, 18.55, 19.361], [6.32, 19.272, 19.365], [6.319, 20.716, 19.356], [13.817, 10.615, 19.356], [13.817, 12.057, 19.358], [12.567, 12.779, 19.367], [12.568, 14.222, 19.365], [11.32, 14.944, 19.366], [11.319, 16.387, 19.357], [10.068, 17.108, 19.358], [10.068, 18.551, 19.356], [8.818, 19.271, 19.359], [8.819, 20.716, 19.354], [16.318, 10.615, 19.362], [16.317, 12.058, 19.358], [15.067, 12.778, 19.361], [15.067, 14.221, 19.358], [13.817, 14.941, 19.365], [13.818, 16.386, 19.358], [12.568, 17.108, 19.36], [12.567, 18.551, 19.359], [11.317, 19.274, 19.364], [11.318, 20.716, 19.364], [0.0, -0.011, 15.684], [3.37, 0.818, 15.685], [0.967, 3.316, 15.685], [-1.436, 5.804, 15.682], [-3.839, 8.319, 15.686], [6.744, 1.652, 15.683], [4.319, 4.142, 15.688], [1.931, 6.659, 15.684], [-0.486, 9.149, 15.69], [10.094, 2.484, 15.681], [7.692, 4.99, 15.692], [5.294, 7.472, 15.678], [2.888, 9.972, 15.687], [4.807, 9.435, 12.908], [-4.326, 10.268, 12.908], [-0.481, 1.943, 12.908], [9.613, 4.44, 12.908], [7.21, 6.938, 12.908], [5.287, 0.278, 12.908], [2.884, 2.775, 12.908], [0.481, 5.273, 12.908], [-1.923, 7.77, 12.908], [8.652, 1.11, 12.908], [6.249, 3.608, 12.908], [3.845, 6.105, 12.908], [1.442, 8.603, 12.908], [3.365, 8.048, 9.774], [6.729, 8.88, 9.774], [10.574, 0.555, 9.774], [8.171, 3.053, 9.774], [5.768, 5.55, 9.774], [-2.403, 9.713, 9.774], [1.442, 1.388, 9.774], [-0.961, 3.885, 9.774], [-3.365, 6.383, 9.774], [0.961, 10.545, 9.774], [4.807, 2.22, 9.774], [2.403, 4.718, 9.774], [0.0, 7.215, 9.774], [1.923, 6.66, 7.0], [5.287, 7.493, 7.0], [2.884, 9.99, 7.0], [6.729, 1.665, 7.0], [4.326, 4.163, 7.0], [-3.845, 8.325, 7.0], [0.0, 0.0, 7.0], [10.094, 2.498, 7.0], [7.69, 4.995, 7.0], [-0.481, 9.158, 7.0], [3.365, 0.832, 7.0], [0.961, 3.33, 7.0], [-1.442, 5.828, 7.0]]}, "structure_after_dft": {"cell_A": [[12.497, 0.0, 0.0], [-6.249, 10.823, 0.0], [0.0, 0.0, 26.369]], "symbols": ["B", "N", "B", "N", "B", "N", "B", "N", "B", "N", "B", "N", "B", "N", "B", "N", "B", "N", "B", "N", "B", "N", "B", "N", "B", "N", "B", "N", "B", "N", "B", "N", "B", "N", "B", "N", "B", "N", "B", "N", "B", "N", "B", "N", "B", "N", "B", "N", "B", "N", "Pb", "Pb", "Pb", "Pb", "Pb", "Pb", "Pb", "Pb", "Pb", "Pb", "Pb", "Pb", "Pb", "Pb", "Pb", "Pb", "Pb", "Pb", "Pb", "Pb", "Pb", "Pb", "Pb", "Pb", "Pb", "Pb", "Pb", "Pb", "Pb", "Pb", "Pb", "Pb", "Pb", "Pb", "Pb", "Pb", "Pb", "Pb", "Pb", "Pb", "Pb", "Pb", "Pb", "Pb", "Pb", "Pb", "Pb", "Pb", "Pb", "Pb", "Pb", "Pb"], "positions_A": [[6.318, 10.614, 19.335], [6.318, 12.057, 19.338], [5.069, 12.778, 19.335], [5.068, 14.222, 19.338], [3.819, 14.943, 19.333], [3.819, 16.386, 19.336], [2.569, 17.107, 19.33], [2.569, 18.55, 19.334], [1.319, 19.272, 19.332], [1.32, 20.715, 19.338], [8.818, 10.613, 19.334], [8.818, 12.057, 19.337], [7.568, 12.778, 19.334], [7.568, 14.221, 19.336], [6.318, 14.943, 19.335], [6.318, 16.386, 19.339], [5.069, 17.108, 19.335], [5.069, 18.551, 19.338], [3.819, 19.272, 19.333], [3.819, 20.715, 19.338], [11.317, 10.614, 19.334], [11.317, 12.057, 19.338], [10.068, 12.778, 19.334], [10.067, 14.221, 19.337], [8.818, 14.943, 19.334], [8.818, 16.386, 19.339], [7.568, 17.107, 19.336], [7.568, 18.55, 19.339], [6.318, 19.272, 19.335], [6.318, 20.715, 19.337], [13.816, 10.614, 19.334], [13.817, 12.057, 19.337], [12.566, 12.778, 19.335], [12.567, 14.222, 19.338], [11.318, 14.943, 19.334], [11.317, 16.386, 19.337], [10.067, 17.107, 19.335], [10.067, 18.55, 19.338], [8.818, 19.272, 19.335], [8.818, 20.715, 19.337], [16.316, 10.614, 19.335], [16.316, 12.057, 19.338], [15.066, 12.778, 19.334], [15.066, 14.221, 19.337], [13.816, 14.942, 19.332], [13.816, 16.386, 19.332], [12.566, 17.108, 19.332], [12.567, 18.55, 19.336], [11.317, 19.272, 19.334], [11.317, 20.715, 19.339], [0.0, 0.001, 15.648], [3.358, 0.834, 15.647], [0.966, 3.332, 15.645], [-1.445, 5.826, 15.649], [-3.842, 8.317, 15.647], [6.734, 1.663, 15.648], [4.327, 4.158, 15.648], [1.923, 6.658, 15.648], [-0.476, 9.162, 15.647], [10.095, 2.496, 15.647], [7.69, 5.001, 15.647], [5.292, 7.494, 15.649], [2.881, 9.988, 15.645], [4.807, 9.435, 12.876], [-4.326, 10.268, 12.876], [-0.481, 1.943, 12.876], [9.613, 4.44, 12.876], [7.21, 6.938, 12.876], [5.287, 0.278, 12.876], [2.884, 2.775, 12.876], [0.481, 5.273, 12.876], [-1.923, 7.77, 12.876], [8.652, 1.11, 12.876], [6.249, 3.608, 12.876], [3.845, 6.105, 12.876], [1.442, 8.603, 12.876], [3.365, 8.048, 9.857], [6.729, 8.88, 9.857], [10.574, 0.555, 9.857], [8.171, 3.053, 9.857], [5.768, 5.55, 9.857], [-2.403, 9.713, 9.857], [1.442, 1.388, 9.857], [-0.961, 3.885, 9.857], [-3.365, 6.383, 9.857], [0.961, 10.545, 9.857], [4.807, 2.22, 9.857], [2.403, 4.718, 9.857], [0.0, 7.215, 9.857], [1.923, 6.66, 7.085], [5.287, 7.493, 7.085], [2.884, 9.99, 7.085], [6.729, 1.665, 7.085], [4.326, 4.163, 7.085], [-3.845, 8.325, 7.085], [0.0, 0.0, 7.085], [10.094, 2.498, 7.085], [7.69, 4.995, 7.085], [-0.481, 9.158, 7.085], [3.365, 0.832, 7.085], [0.961, 3.33, 7.085], [-1.442, 5.828, 7.085]]}}, {"contact_thickness": "5 planes", "contact_strains": [-0.0105, -0.0105], "area_A2": 135.25, "weight": 0.5, "values": {"electron_barrier_eV": 2.289, "hole_barrier_eV": 3.332, "work_function_of_slab_underside_eV": 3.686, "vacuum_level_change_on_adding_sheet_eV": -0.37, "rigid_work_of_separation_J_per_m2": 0.291, "spacing_between_outer_planes_A": 3.66}, "largest_force_eV_per_A": 0.011, "structure_from_learned_potential": {"cell_A": [[12.497, 0.0, 0.0], [-6.249, 10.823, 0.0], [0.0, 0.0, 29.266]], "symbols": ["B", "N", "B", "N", "B", "N", "B", "N", "B", "N", "B", "N", "B", "N", "B", "N", "B", "N", "B", "N", "B", "N", "B", "N", "B", "N", "B", "N", "B", "N", "B", "N", "B", "N", "B", "N", "B", "N", "B", "N", "B", "N", "B", "N", "B", "N", "B", "N", "B", "N", "Pb", "Pb", "Pb", "Pb", "Pb", "Pb", "Pb", "Pb", "Pb", "Pb", "Pb", "Pb", "Pb", "Pb", "Pb", "Pb", "Pb", "Pb", "Pb", "Pb", "Pb", "Pb", "Pb", "Pb", "Pb", "Pb", "Pb", "Pb", "Pb", "Pb", "Pb", "Pb", "Pb", "Pb", "Pb", "Pb", "Pb", "Pb", "Pb", "Pb", "Pb", "Pb", "Pb", "Pb", "Pb", "Pb", "Pb", "Pb", "Pb", "Pb", "Pb", "Pb", "Pb", "Pb", "Pb", "Pb", "Pb", "Pb", "Pb", "Pb", "Pb", "Pb", "Pb", "Pb", "Pb"], "positions_A": [[6.321, 10.612, 22.266], [6.321, 12.056, 22.258], [5.072, 12.777, 22.258], [5.071, 14.22, 22.254], [3.821, 14.941, 22.256], [3.821, 16.384, 22.254], [2.572, 17.106, 22.252], [2.572, 18.55, 22.249], [1.321, 19.27, 22.258], [1.322, 20.713, 22.258], [8.82, 10.61, 22.257], [8.821, 12.055, 22.252], [7.571, 12.776, 22.255], [7.57, 14.22, 22.249], [6.319, 14.942, 22.259], [6.321, 16.384, 22.263], [5.071, 17.106, 22.266], [5.072, 18.55, 22.26], [3.823, 19.271, 22.256], [3.822, 20.714, 22.25], [11.319, 10.613, 22.255], [11.319, 12.056, 22.255], [10.07, 12.777, 22.258], [10.071, 14.22, 22.255], [8.821, 14.942, 22.253], [8.821, 16.384, 22.252], [7.57, 17.105, 22.263], [7.571, 18.548, 22.258], [6.321, 19.27, 22.262], [6.321, 20.714, 22.252], [13.818, 10.612, 22.251], [13.819, 12.055, 22.254], [12.568, 12.777, 22.264], [12.57, 14.22, 22.263], [11.322, 14.942, 22.263], [11.32, 16.385, 22.253], [10.07, 17.106, 22.253], [10.07, 18.549, 22.252], [8.82, 19.269, 22.255], [8.821, 20.714, 22.248], [16.32, 10.613, 22.258], [16.32, 12.056, 22.254], [15.069, 12.776, 22.257], [15.069, 14.219, 22.254], [13.819, 14.939, 22.262], [13.82, 16.384, 22.254], [12.569, 17.106, 22.256], [12.569, 18.549, 22.255], [11.318, 19.271, 22.26], [11.32, 20.714, 22.262], [0.003, -0.013, 18.582], [3.373, 0.816, 18.585], [0.971, 3.314, 18.584], [-1.432, 5.799, 18.579], [-3.834, 8.316, 18.584], [6.75, 1.648, 18.582], [4.321, 4.138, 18.586], [1.934, 6.656, 18.583], [-0.484, 9.148, 18.589], [10.097, 2.48, 18.58], [7.693, 4.986, 18.59], [5.297, 7.47, 18.575], [2.891, 9.968, 18.587], [4.807, 9.435, 15.783], [-4.326, 10.268, 15.783], [-0.481, 1.943, 15.783], [9.613, 4.44, 15.783], [7.21, 6.938, 15.783], [5.287, 0.278, 15.783], [2.884, 2.775, 15.783], [0.481, 5.273, 15.783], [-1.923, 7.77, 15.783], [8.652, 1.11, 15.783], [6.249, 3.608, 15.783], [3.845, 6.105, 15.783], [1.442, 8.603, 15.783], [3.365, 8.048, 12.793], [6.729, 8.88, 12.793], [10.574, 0.555, 12.793], [8.171, 3.053, 12.793], [5.768, 5.55, 12.793], [-2.403, 9.713, 12.793], [1.442, 1.388, 12.793], [-0.961, 3.885, 12.793], [-3.365, 6.383, 12.793], [0.961, 10.545, 12.793], [4.807, 2.22, 12.793], [2.403, 4.718, 12.793], [0.0, 7.215, 12.793], [1.923, 6.66, 9.815], [5.287, 7.493, 9.815], [2.884, 9.99, 9.815], [6.729, 1.665, 9.815], [4.326, 4.163, 9.815], [-3.845, 8.325, 9.815], [0.0, 0.0, 9.815], [10.094, 2.498, 9.815], [7.69, 4.995, 9.815], [-0.481, 9.158, 9.815], [3.365, 0.832, 9.815], [0.961, 3.33, 9.815], [-1.442, 5.828, 9.815], [0.481, 5.273, 7.0], [3.845, 6.105, 7.0], [1.442, 8.603, 7.0], [5.287, 0.278, 7.0], [2.884, 2.775, 7.0], [7.21, 6.938, 7.0], [4.807, 9.435, 7.0], [8.652, 1.11, 7.0], [6.249, 3.608, 7.0], [-1.923, 7.77, 7.0], [-4.326, 10.268, 7.0], [-0.481, 1.943, 7.0], [9.613, 4.44, 7.0]]}, "structure_after_dft": {"cell_A": [[12.497, 0.0, 0.0], [-6.249, 10.823, 0.0], [0.0, 0.0, 29.266]], "symbols": ["B", "N", "B", "N", "B", "N", "B", "N", "B", "N", "B", "N", "B", "N", "B", "N", "B", "N", "B", "N", "B", "N", "B", "N", "B", "N", "B", "N", "B", "N", "B", "N", "B", "N", "B", "N", "B", "N", "B", "N", "B", "N", "B", "N", "B", "N", "B", "N", "B", "N", "Pb", "Pb", "Pb", "Pb", "Pb", "Pb", "Pb", "Pb", "Pb", "Pb", "Pb", "Pb", "Pb", "Pb", "Pb", "Pb", "Pb", "Pb", "Pb", "Pb", "Pb", "Pb", "Pb", "Pb", "Pb", "Pb", "Pb", "Pb", "Pb", "Pb", "Pb", "Pb", "Pb", "Pb", "Pb", "Pb", "Pb", "Pb", "Pb", "Pb", "Pb", "Pb", "Pb", "Pb", "Pb", "Pb", "Pb", "Pb", "Pb", "Pb", "Pb", "Pb", "Pb", "Pb", "Pb", "Pb", "Pb", "Pb", "Pb", "Pb", "Pb", "Pb", "Pb", "Pb", "Pb"], "positions_A": [[6.32, 10.61, 22.156], [6.32, 12.054, 22.159], [5.07, 12.775, 22.156], [5.07, 14.218, 22.16], [3.82, 14.939, 22.158], [3.82, 16.382, 22.163], [2.571, 17.104, 22.162], [2.57, 18.547, 22.165], [1.32, 19.269, 22.16], [1.321, 20.711, 22.162], [8.819, 10.61, 22.157], [8.819, 12.053, 22.159], [7.569, 12.774, 22.155], [7.569, 14.218, 22.157], [6.319, 14.94, 22.156], [6.32, 16.382, 22.16], [5.07, 17.104, 22.158], [5.07, 18.547, 22.162], [3.821, 19.269, 22.159], [3.82, 20.712, 22.162], [11.318, 10.61, 22.157], [11.318, 12.053, 22.16], [10.069, 12.775, 22.156], [10.069, 14.218, 22.16], [8.819, 14.94, 22.155], [8.819, 16.382, 22.159], [7.569, 17.104, 22.156], [7.569, 18.547, 22.159], [6.32, 19.268, 22.156], [6.32, 20.712, 22.159], [13.818, 10.61, 22.155], [13.818, 12.053, 22.16], [12.568, 12.775, 22.157], [12.568, 14.218, 22.163], [11.319, 14.94, 22.158], [11.319, 16.383, 22.162], [10.069, 17.104, 22.157], [10.069, 18.547, 22.16], [8.819, 19.268, 22.155], [8.819, 20.712, 22.158], [16.318, 10.611, 22.155], [16.317, 12.053, 22.159], [15.068, 12.775, 22.157], [15.068, 14.218, 22.163], [13.818, 14.939, 22.16], [13.818, 16.382, 22.166], [12.568, 17.104, 22.161], [12.568, 18.547, 22.163], [11.318, 19.269, 22.157], [11.318, 20.712, 22.16], [-0.0, 0.003, 18.5], [3.36, 0.834, 18.499], [0.965, 3.332, 18.498], [-1.444, 5.825, 18.499], [-3.842, 8.322, 18.497], [6.733, 1.664, 18.5], [4.324, 4.159, 18.499], [1.922, 6.66, 18.5], [-0.478, 9.162, 18.499], [10.094, 2.496, 18.5], [7.687, 4.999, 18.497], [5.288, 7.497, 18.498], [2.88, 9.989, 18.498], [4.807, 9.435, 15.772], [-4.326, 10.268, 15.772], [-0.481, 1.943, 15.772], [9.613, 4.44, 15.772], [7.21, 6.938, 15.772], [5.287, 0.278, 15.772], [2.884, 2.775, 15.772], [0.481, 5.273, 15.772], [-1.923, 7.77, 15.772], [8.652, 1.11, 15.772], [6.249, 3.608, 15.772], [3.845, 6.105, 15.772], [1.442, 8.603, 15.772], [3.365, 8.048, 12.871], [6.729, 8.88, 12.871], [10.574, 0.555, 12.871], [8.171, 3.053, 12.871], [5.768, 5.55, 12.871], [-2.403, 9.713, 12.871], [1.442, 1.388, 12.871], [-0.961, 3.885, 12.871], [-3.365, 6.383, 12.871], [0.961, 10.545, 12.871], [4.807, 2.22, 12.871], [2.403, 4.718, 12.871], [0.0, 7.215, 12.871], [1.923, 6.66, 9.962], [5.287, 7.493, 9.962], [2.884, 9.99, 9.962], [6.729, 1.665, 9.962], [4.326, 4.163, 9.962], [-3.845, 8.325, 9.962], [0.0, 0.0, 9.962], [10.094, 2.498, 9.962], [7.69, 4.995, 9.962], [-0.481, 9.158, 9.962], [3.365, 0.832, 9.962], [0.961, 3.33, 9.962], [-1.442, 5.828, 9.962], [0.481, 5.273, 7.236], [3.845, 6.105, 7.236], [1.442, 8.603, 7.236], [5.287, 0.278, 7.236], [2.884, 2.775, 7.236], [7.21, 6.938, 7.236], [4.807, 9.435, 7.236], [8.652, 1.11, 7.236], [6.249, 3.608, 7.236], [-1.923, 7.77, 7.236], [-4.326, 10.268, 7.236], [-0.481, 1.943, 7.236], [9.613, 4.44, 7.236]]}}], "notes_on_the_results": {"notes": ["in the first cell, a second start, pressed to 2.2 Å from the contact, found no lower minimum close to it", "in the second cell, a second start, pressed to 2.2 Å from the contact, found no lower minimum close to it"]}, "run_times": ["starting structure from the learned potential PET-MAD, 2 runs (102 to 115 atoms): 40 to 43 s each on 16 vCPUs (AMD EPYC).", "r²SCAN+rVV10 relaxation in our DFT code, 4 runs (102 to 115 atoms): 241 to 1,963 s each on 60 vCPUs (AMD EPYC).", "r²SCAN+rVV10 single point in our DFT code, 2 runs (102 to 115 atoms): 142 to 166 s each on 60 vCPUs (AMD EPYC, Intel Xeon).", "r²SCAN+rVV10 single points on the whole and its two parts in our DFT code, 2 runs (102 to 115 atoms): 75 to 162 s each on 60 vCPUs (AMD EPYC)."]}